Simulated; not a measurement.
{"formula": "La8P3SeS4", "space_group": "R-3m", "property": "electric field gradients and quadrupole couplings", "method": {"name": "r²SCAN+rVV10", "program": "dft", "known_error": "In our tests on 74 crystals, 83 quadrupole couplings of various elements lay typically 10% from the measured ones, and within 25% four times in five, though small ones can be far off."}, "notes": ["The gradients are for atoms at rest. Vzz is the tensor's principal value of largest size. A coupling is the size of eQVzz/h, for the isotope's tabulated quadrupole moment Q (Stone, IAEA, INDC(NDS)-0833, 2021). A site's number counts its element's sites in the structure's order."], "caution": "Some of these results are doubtful; see the notes after them.", "values": {"sites": {"La1": {"Vzz_1e21_V_per_m2": 0.73, "asymmetry": 0.0, "Vzz_axis": "along c", "isotope": "139La", "quadrupole_coupling_size_MHz": 3.65, "highest_NQR_line_MHz": 0.782}, "La2": {"Vzz_1e21_V_per_m2": 3.28, "asymmetry": 0.26, "Vzz_axis": "along its bonds to S and Se", "isotope": "139La", "quadrupole_coupling_size_MHz": 16.3, "highest_NQR_line_MHz": 3.47}, "P": {"Vzz_1e21_V_per_m2": -0.41, "asymmetry": 0.48}, "Se": {"Vzz_1e21_V_per_m2": 1.45, "asymmetry": 0.0}, "S1": {"Vzz_1e21_V_per_m2": -0.59, "asymmetry": 0.0, "isotope": "33S", "quadrupole_coupling_size_MHz": 0.996, "highest_NQR_line_MHz": 0.498}, "S2": {"Vzz_1e21_V_per_m2": -0.65, "asymmetry": 0.34, "isotope": "33S", "quadrupole_coupling_size_MHz": 1.09, "highest_NQR_line_MHz": 0.557}}}, "structure": {"cell": {"a": 8.45, "c": 20.569}, "sites": [["La", "6c", 0, 0, 0.2483], ["La", "18h", 0.1625, 0.8375, 0.0835], ["P", "9d", 0.5, 0, 0.5], ["Se", "3b", 0, 0, 0.5], ["S", "3a", 0, 0, 0], ["S", "9e", 0.5, 0, 0]], "relaxed_in": "r²SCAN+rVV10", "starting_structure": "a calculated one from the Alexandria database"}, "ground_state": {"method": "r²SCAN+rVV10", "program": "dft", "energy_above_hull_meV_per_atom": 6, "magnetic_order": "none"}, "notes_on_the_results": {"notes": ["At P, Se, S1 and S2, a coarser mesh of k-points may change the gradient by up to a quarter, or by 0.04 × 10²¹ V/m² where it is small."]}, "run_times": {"this_property": ["r²SCAN+rVV10 single point with electric field gradients, 2 runs (16 atoms): 13 s (6×6×6 k-mesh) and 20 s (8×8×8 k-mesh) on 16 vCPUs (AMD EPYC)."]}}